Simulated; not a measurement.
{"formula": "K2Cd3Ge2S8", "space_group": "C2", "property": "band gap", "method": {"name": "HSE06, without phonons or spin–orbit coupling, but for the values that name the coupling", "program": "dft", "known_error": "In our tests on 150 semiconductors to which it gave 1 to 4 eV, HSE06 missed the measured gap by 0.3 eV on average, and was up to about 1 eV too narrow in ionic ones."}, "notes": ["Coordinates of k are in the reciprocal axes of the conventional cell."], "values": {"band_gap_eV": 2.83, "gap_type": "indirect", "valence_top_at": "zone-boundary point k = (1, 0, 0)", "conduction_bottom_at": "Γ", "least_direct_gap_eV": 3.1, "least_direct_gap_at": "Γ", "band_gap_with_spin_orbit_eV": 2.83}, "structure": {"cell": {"a": 9.34, "b": 8.356, "c": 9.532, "beta": 92.57}, "sites": [["K", "4c", 0.2204, 0, 0.7202], ["Cd", "2a", 0, 0.2677, 0], ["Cd", "2a", 0, 0.732, 0], ["Cd", "2b", 0, 0.666, 0.5], ["Ge", "4c", 0.2378, 0.479, 0.7598], ["S", "4c", 0.0347, 0.3463, 0.749], ["S", "4c", 0.0682, 0.8244, 0.2482], ["S", "4c", 0.2458, 0.1077, 0.0357], ["S", "4c", 0.2505, 0.6415, 0.5781]], "relaxed_in": "r²SCAN+rVV10", "starting_structure": "a calculated one from the Open Quantum Materials Database"}, "ground_state": {"method": "r²SCAN+rVV10", "program": "dft", "energy_above_hull_meV_per_atom": 21, "band_gap_eV": 2.24, "magnetic_order": "none"}, "notes_on_the_results": {"notes": ["Spin–orbit coupling doesn't change the gap in r²SCAN on this structure, and so is taken not to change HSE06's."]}, "run_times": {"this_property": ["HSE06 single point with band energies (15 atoms, 30 k-points, bands at 4 k-points): 58 s on 16 vCPUs (Intel Xeon).", "r²SCAN single point, 2 runs (15 atoms): 17 s (30 k-points) and 39 s (100 k-points) on 4 vCPUs (Intel Xeon).", "r²SCAN single point with band energies (15 atoms, 30 k-points, bands at 79 k-points): 21 s on 16 vCPUs (Intel Xeon).", "r²SCAN single point with band energies (15 atoms, 30 k-points, bands at 19 k-points): 18 s on 4 vCPUs (Intel Xeon).", "r²SCAN+SOC single point with band energies (15 atoms, 30 k-points, with a search for the band edges over many further k-points): 93 s on 16 vCPUs (Intel Xeon).", "Together these used 51 vCPU-minutes.", "Of these, the runs added for a study of the band edges with spin–orbit coupling (methods run: r²SCAN, r²SCAN+SOC) used 35 vCPU-minutes.", "A calculation may also rest on runs that weren't added for it."]}}